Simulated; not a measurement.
{"formula": "Zr3AuIn2", "space_group": "P4/mmm", "property": "relaxed structure and formation energy", "method": {"name": "r²SCAN", "program": "our DFT code", "known_error": "On alloys and other crystals with few anions or none in our tests, it missed measured formation enthalpies by 0.05 eV per atom and volumes by 1.5% on average. Its competing phases and elements may have used any of our builds. Put on one zero, their energies agreed within 0.13 meV per atom in nine of ten, but about one magnetic run in fifty ended in another state."}, "notes": ["A learned potential took the relaxation's first steps, and DFT finished it. No distortion of lower symmetry was looked for, except any that an order of spins or orbitals brings, so the crystal may be unstable against one.", "The values with spin–orbit coupling rest on a further run, with no atom moved. All the others leave it out. In our tests on six compounds, our DFT code and VASP differed by 0.01 eV per atom on average in the coupling's effect on the formation energy.", "The hull is built from a list of measured and predicted phases of these elements, in the same method. Most of those were relaxed by a learned potential and then loosely by DFT, which in a few left the potential's cell as it was.", "In our tests the cohesive energies of 22 transition metals missed by 0.4 eV per atom on average, and a compound carries its elements' errors in proportion.", "The states at the Fermi level are averaged over about 0.1 eV.", "A label such as Zr1 counts that element's sites, in the structure's order.", "The formation energy is relative to ω-Zr (lower in r²SCAN than its usual form), fcc Au and tetragonal In.", "Our list of phases has no other structure of this formula, so none was compared."], "values": {"formation_energy_eV_per_atom": -0.477, "energy_above_hull_meV_per_atom": 13, "cohesive_energy_eV_per_atom": 4.69, "band_gap_eV": 0.0, "states_at_fermi_level_per_eV_per_atom": 0.65, "unenhanced_sommerfeld_coefficient_mJ_per_K2_per_mol_of_atoms": 1.53, "density_g_per_cm3": 9.19, "volume_Å3_per_atom": 21.08, "magnetic_order": "none", "formation_energy_with_spin_orbit_eV_per_atom": -0.492, "band_gap_with_spin_orbit_eV": 0.0, "states_at_fermi_level_with_spin_orbit_per_eV_per_atom": 0.67, "dimensions_of_bonding": 3, "is_polar": false, "nearest_neighbours_Å": {"Zr–Au": 2.97, "In–In": 3.14, "Zr–Zr": 3.14}, "neighbours": {"Zr1": "4 Zr at 3.14 Å and 8 In at 3.14 Å [cuboctahedron]", "Zr2": "4 Au at 2.97 Å, 4 Zr at 3.14 Å and 4 In at 3.14 Å [cuboctahedron]", "Au": "8 Zr at 2.97 Å and 4 Au at 3.14 Å [cuboctahedron]", "In": "4 In at 3.14 Å and 8 Zr at 3.14 Å [cuboctahedron]"}, "lowest_mixture_of_other_formulas": [{"formula": "Zr2Au2In", "space_group": "P4_2/mnm", "share_of_atoms": 0.417, "formation_energy_eV_per_atom": -0.615, "structure_is_from": "the Materials Project"}, {"formula": "Zr5In3", "space_group": "I4/mcm", "share_of_atoms": 0.333, "formation_energy_eV_per_atom": -0.375, "structure_is_by_analogy": true}, {"formula": "ZrIn", "space_group": "P4/mmm", "share_of_atoms": 0.25, "formation_energy_eV_per_atom": -0.434, "structure_is_from": "the Materials Project"}], "energy_above_that_mixture_meV_per_atom": 13}, "structure": {"cell": {"a": 3.137, "c": 12.85}, "sites": [["Zr", "1a", 0, 0, 0], ["Zr", "2g", 0, 0, 0.3459], ["Au", "1d", 0.5, 0.5, 0.5], ["In", "2h", 0.5, 0.5, 0.173]], "relaxed_in": "r²SCAN", "before_relaxation": {"source": "a calculated one from the Alexandria database", "space_group": "P4/mmm", "cell": {"a": 3.145, "c": 12.947}, "sites": [["Zr", "1a", 0, 0, 0], ["Zr", "2g", 0, 0, 0.3447], ["Au", "1d", 0.5, 0.5, 0.5], ["In", "2h", 0.5, 0.5, 0.1724]]}}, "notes_on_the_results": {"notes": ["The relaxed crystal is itself among the listed phases, one from Alexandria.", "No lower state came from starting with parallel or opposed spins."]}, "run_times": {"relaxation_and_ground_state": ["The learned potential PET-MAD, first guess at the structure, which DFT may not use (6 atoms): 12 s on 4 vCPUs (AMD EPYC).", "Our DFT code, r²SCAN single point, 11 runs: from 7 s (6 atoms, 256 k-points, light settings) to 34 s (12 atoms, 128 k-points, spin-polarised, light settings) on 4 vCPUs (AMD EPYC), summing to 2.9 min.", "Our DFT code, r²SCAN relaxation (6 atoms, 288 k-points, 5 steps): 15 s on 4 vCPUs (AMD EPYC).", "Our DFT code, r²SCAN single point with band energies (6 atoms, 324 k-points, bands at 198 k-points): 16 s on 4 vCPUs (AMD EPYC).", "Our DFT code, r²SCAN single point with density of states (6 atoms, 243 k-points, 1,944-point k-mesh for the density of states): 14 s on 4 vCPUs (AMD EPYC).", "Our DFT code, r²SCAN+SOC single point with density of states (6 atoms, 243 k-points, 1,944-point k-mesh for the density of states): 19 s on 16 vCPUs (AMD EPYC).", "Together these used 20 vCPU-minutes."]}}